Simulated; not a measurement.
{"formula": "V2MnFeIr2Al2", "space_group": "P-4m2", "property": "magnetic moments under pressure", "method": {"name": "r²SCAN, from cells of slightly less and more volume with the shape and atoms relaxed, at 0 K", "program": "dft", "known_error": "In our tests of r²SCAN on three strongly magnetic metals, the net moment's fall with pressure was within 12% of the measured one in two of them, but three times too small in YFe₂, and in 29 crystals whose d ln m/d ln V was 1 or more, another meta-GGA found no magnetic order in half, and typically differed by a factor of two in the rest."}, "notes": ["The values leave out spin–orbit coupling.", "The remaining notes are on the crystal's structure and ground state.", "r²SCAN puts the magnetic metals Cr, Fe and Co too low in energy beside many of their compounds, so one that has been made can seem unstable, most of all where that element is among its competing phases.", "r²SCAN can give a metal moments that are too large, or that the real one lacks, and can choose the wrong order."], "values": {"log_moment_slope_with_log_volume": 2.53, "hydrostatic_bulk_modulus_GPa": 228}, "structure": {"cell": {"a": 4.173, "c": 5.895}, "sites": [["V", "2g", 0, 0.5, 0.2484], ["Mn", "1a", 0, 0, 0], ["Fe", "1c", 0.5, 0.5, 0.5], ["Ir", "1b", 0.5, 0.5, 0], ["Ir", "1d", 0, 0, 0.5], ["Al", "2g", 0, 0.5, 0.7499]], "relaxed_in": "r²SCAN", "starting_structure": "a calculated one from the Open Quantum Materials Database"}, "ground_state": {"method": "r²SCAN", "program": "dft", "energy_above_hull_meV_per_atom": 49, "magnetic_order": "antiferromagnetic"}, "notes_on_the_results": {"notes": ["With 2% less and more volume (steps of 0.02 in ln V), and the shape and atoms relaxed, in the same magnetic order, the pressure changes by +4.76 and −4.36 GPa, which is a bulk modulus of 228 GPa. Each 1% of volume changes a by 0.34% and c by 0.32%.", "The integral of the spin density's size, which is 0.36 μB per atom, changes by −5.19% when squeezed and by +4.95% when stretched, so d ln m/d ln V is 2.53."]}, "run_times": {"this_property": ["r²SCAN relaxation in a fixed cell, 5 runs (16 atoms, 432 k-points, spin-polarised): from 34 s to 2.2 min (both of those: 3 steps) on 16 vCPUs, summing to 5.5 min."]}}